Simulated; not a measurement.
{"formula": "Zr4InC2Sb", "space_group": "P-6m2", "property": "electric field gradients and quadrupole couplings", "method": {"name": "r²SCAN", "program": "dft", "known_error": "In our tests on 74 crystals, 83 quadrupole couplings of various elements lay typically 10% from the measured ones, and within 25% four times in five, though small ones can be far off."}, "notes": ["The gradients are for atoms at rest. Vzz is the tensor's principal value of largest size. A coupling is the size of eQVzz/h, for the isotope's tabulated quadrupole moment Q (Stone, IAEA, INDC(NDS)-0833, 2021). A site's number counts its element's sites in the structure's order.", "Spin–orbit coupling is left out, which can move the gradients at and beside In and Sb. In our tests it moved some heavy elements' by next to nothing, and Bi's in Bi₂Se₃ by over half.", "At Zr1, Zr2, In and C, a coarser mesh of k-points may change the gradient by up to a quarter, or by 0.04 × 10²¹ V/m² where it is small."], "values": {"sites": {"Zr1": {"Vzz_1e21_V_per_m2": 3.04, "asymmetry": 0.0, "isotope": "91Zr", "quadrupole_coupling_size_MHz": 12.9, "highest_NQR_line_MHz": 3.88}, "Zr2": {"Vzz_1e21_V_per_m2": 4.62, "asymmetry": 0.0, "isotope": "91Zr", "quadrupole_coupling_size_MHz": 19.7, "highest_NQR_line_MHz": 5.9}, "In": {"Vzz_1e21_V_per_m2": -27.2, "asymmetry": 0.0, "isotope": "115In", "quadrupole_coupling_size_MHz": 508, "highest_NQR_line_MHz": 84.6}, "C": {"Vzz_1e21_V_per_m2": 0.13, "asymmetry": 0.0}, "Sb": {"Vzz_1e21_V_per_m2": -23.4, "asymmetry": 0.0, "Vzz_axis": "along c", "isotope": "121Sb", "quadrupole_coupling_size_MHz": 307, "highest_NQR_line_MHz": 92.0}}}, "structure": {"cell": {"a": 3.4, "c": 14.556}, "sites": [["Zr", "2g", 0, 0, 0.341], ["Zr", "2h", "1/3", "2/3", 0.1719], ["In", "1a", 0, 0, 0], ["C", "2i", "2/3", "1/3", 0.2558], ["Sb", "1d", "1/3", "2/3", 0.5]], "relaxed_in": "r²SCAN", "starting_structure": "a calculated one from the Open Quantum Materials Database"}, "ground_state": {"method": "r²SCAN", "program": "dft", "energy_above_hull_meV_per_atom": 28, "magnetic_order": "none"}, "notes_on_the_results": {"notes": ["By Löwdin's projections, Sb's p orbital along the axis of Vzz holds 1.35 electrons, and the two across it 1.12 each on average. These counts move charge from anions to cations, so they compare only between sites with like neighbours, and to about 0.03 electron. In our tests such counts followed large changes of a gradient, but not always those of about 10%."]}, "run_times": {"this_property": ["r²SCAN single point with electric field gradients (8 atoms, 3,456 k-points): 13 s on 16 vCPUs (AMD EPYC).", "r²SCAN single point with electric field gradients (8 atoms, 1,805 k-points): 24 s on 4 vCPUs (AMD EPYC).", "r²SCAN single point (8 atoms, 900 k-points): 24 s on 4 vCPUs (AMD EPYC).", "Together these used 6.7 vCPU-minutes."]}}